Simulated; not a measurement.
{"material": "P-3m1 TiSe₂(0001) on R-3m MoB₂(01-12)", "family": "joints between two conductors", "design": {"substrate": "MoB2", "film": "TiSe2", "fit": 1}, "method": "One abrupt interface between two stoichiometric slabs in vacuum, at 0 K, with the film strained to the substrate. Indices are on the axes of each space group's standard setting. Each crystal was relaxed beforehand in r²SCAN+rVV10 in VASP. The learned potential PET-MAD ranked its faces and endings, and with D3 chose the arrangement, and but for magnetic metals and some other magnets set the film's thinning and inner displacements and each slab's far face, which DFT holds as they are. r²SCAN+rVV10 in our DFT code (PAW, 480 eV, dipole correction) relaxed up to 6 Å on each side of the interface, and the same atoms of each slab alone, for up to three pairs of endings. The values are those of the pair with the highest work of separation less the cost of its two cuts, which is the potential's less what the bare slabs gain in DFT.", "check_against_measurements": {"summary": "The works were compared with published values for 30 pairs. The 6 pairs of solid elements, whose values rest on estimated surface energies, were 0.27 J/m² off (root mean square), but the 24 of a metal on a carbide, nitride or boride, mostly measured as liquid drops and then raised by 28% (the median by which the solid metals' calculated surface energies exceed their liquids' measured surface tensions), were 1.3 J/m² too high on average, and their differences hardly beat predicting none (1.15 against 1.26 J/m²). The work functions of 41 faces, nearly all of elements, were 0.31 eV off, and 0.11 eV too low on average. Works between other compounds, and the distance, are unchecked. About a fifth of the library was added after this comparison: most of its magnets, ordered alloys and semimetals, every crystal of over 24 atoms, and those with Pr, Nd or a noble gas.", "properties": {"work of separation": {"bar": "missed, with an error in a change of 1.18 J/m², against a bar of 0.45 and 1.44 for predicting no change", "least_change_taken_as_resolved": "1.45 J/m²"}, "contact potential": {"bar": "missed, with an error in a change of 0.41 eV, against a bar of 0.30 and 0.82 for predicting no change", "least_change_taken_as_resolved": "0.45 eV"}}}, "warnings": ["Nothing tests how far the two crystals would react in time, or whether this interface could be grown. Other faces, endings or oxygen contents can give very different values."], "caution": "Some of these results are doubtful; see the notes after them.", "substrate": {"formula": "MoB2", "space_group": "R-3m", "lattice_lengths_A": [3.009, 3.009, 20.905], "face": "(01-12)", "cells_in_the_ending": 1, "outer_planes_before_relaxing": "Mo, B₂ at 0.5 Å, B₂ at 1.3 Å, Mo at 1.8 Å", "on_the_relaxed_bare_face": "each element's outermost atom lies at a depth of 0.0 Å for Mo and 0.2 Å for B", "bare_work_function_eV": 4.27}, "film": {"formula": "TiSe2", "space_group": "P-3m1", "lattice_lengths_A": [3.546, 3.546, 6.074], "face": "(0001)", "cells_in_the_ending": 1, "outer_planes_before_relaxing": "Se, Ti at 1.5 Å", "on_the_relaxed_bare_face": "each element's outermost atom lies at a depth of 0.0 Å for Se and 1.5 Å for Ti", "note": "The lattice lengths are the unstrained crystal's, and the bare levels the strained film's.", "bare_work_function_eV": 5.5}, "fit": "4 cells of TiSe₂(0001) on 2 of MoB₂(01-12), with [1-100] along [2-1-10], in 43.2 Å² and 84 atoms; the film is strained by +1.3% and −2.0% in the plane and +1.0% along its normal", "values": {"work_of_separation_J_per_m2": 1.39, "shortest_distance_across_A": 2.48, "contact_potential_eV": 1.23}, "standard_errors": {}, "definitions": {"work_of_separation_J_per_m2": "The energy to part the interface into two relaxed slabs, with the film still strained.", "shortest_distance_across_A": "The shortest distance between an atom of the substrate and one of the film.", "contact_potential_eV": "The film's work function less the substrate's, on the bare faces that join."}, "search": ["the learned potential PET-MAD, with D3's dispersion, relaxed 32 placings, and has a work of separation of 1.50 J/m² for this one", "MoB₂ ends, before relaxing and in one cell of its face, in Mo, B₂ at 0.5 Å, B₂ at 1.3 Å, Mo at 1.8 Å", "TiSe₂ ends, before relaxing and in one cell of its face, in Se, Ti at 1.5 Å"], "other_endings": [], "bonding": "shortest distance across 2.48 Å (Se–Mo, the film's atom first); contacts within 1.17 times their covalent radii and 0.7 Å of both atoms' shortest: Se–Mo 6.9 per nm² at 2.48–2.81 Å", "structure": {"cell_A": [[6.019, 0.0, 0.0], [0.0, 7.182, 0.0], [0.0, 0.0, 36.0]], "symbols": "Mo B B B B Mo Mo B B B B Mo Mo B B B B Mo Mo B B B B Mo Mo B B B B Mo Mo B B B B Mo Mo B B B B Mo Mo B B B B Mo Mo B B B B Mo Mo B B B B Mo Se Ti Se Se Ti Se Se Ti Se Se Ti Se Se Ti Se Se Ti Se Se Ti Se Se Ti Se", "substrate_atoms": 60, "positions_from_the_learned_potential_A": [[1.5, 2.58, 6.55], [3.01, 4.21, 6.81], [1.5, 0.44, 7.27], [3.01, 1.18, 7.53], [1.5, 4.58, 7.49], [3.01, 6.18, 8.17], [3.01, 3.13, 8.92], [1.5, 4.82, 9.33], [3.01, 0.98, 9.47], [1.5, 1.8, 10.13], [3.01, 5.08, 10.18], [1.51, 6.81, 10.65], [1.5, 3.75, 11.43], [3.01, 5.48, 11.89], [1.5, 1.61, 11.96], [0.0, 2.42, 12.65], [1.5, 5.74, 12.72], [3.01, 0.27, 13.19], [0.0, 4.4, 13.96], [1.51, 6.13, 14.42], [3.01, 2.23, 14.49], [1.5, 3.05, 15.16], [0.0, 6.38, 15.26], [1.5, 0.9, 15.69], [1.5, 5.03, 16.43], [3.01, 6.64, 17.08], [1.5, 2.83, 17.06], [6.02, 3.57, 17.32], [1.5, 7.01, 17.74], [3.01, 1.44, 18.07], [4.51, 2.58, 6.55], [6.02, 4.21, 6.81], [4.51, 0.44, 7.27], [6.02, 1.18, 7.53], [4.51, 4.58, 7.49], [0.0, 6.18, 8.17], [6.02, 3.13, 8.92], [4.51, 4.82, 9.33], [6.02, 0.98, 9.47], [4.51, 1.8, 10.13], [6.02, 5.08, 10.18], [4.51, 6.81, 10.65], [4.51, 3.75, 11.43], [6.02, 5.48, 11.89], [4.51, 1.61, 11.96], [3.01, 2.42, 12.65], [4.51, 5.74, 12.72], [6.02, 0.27, 13.19], [3.01, 4.4, 13.96], [4.51, 6.13, 14.42], [6.02, 2.24, 14.49], [4.51, 3.05, 15.16], [3.01, 6.39, 15.26], [4.52, 0.9, 15.69], [4.52, 5.03, 16.43], [6.02, 6.66, 17.06], [4.52, 2.83, 17.05], [3.01, 3.59, 17.38], [4.52, 7.01, 17.74], [6.02, 1.43, 18.22], [4.93, 1.52, 29.45], [3.94, 6.89, 27.93], [5.96, 6.9, 26.4], [4.95, 1.53, 23.5], [3.98, 6.87, 22.02], [5.98, 6.99, 20.4], [4.93, 5.11, 29.45], [3.94, 3.3, 27.93], [5.96, 3.31, 26.4], [5.04, 5.11, 23.44], [4.0, 3.36, 21.99], [5.98, 3.25, 20.32], [1.92, 3.31, 29.45], [0.93, 1.51, 27.93], [2.95, 1.52, 26.4], [1.96, 3.36, 23.45], [0.94, 1.53, 22.03], [3.0, 1.52, 20.5], [1.92, 6.9, 29.45], [0.93, 5.1, 27.93], [2.95, 5.11, 26.4], [1.94, 6.88, 23.45], [1.03, 5.09, 21.82], [3.04, 5.1, 20.4]], "relaxed_positions_A": [[1.5, 2.58, 6.55], [3.01, 4.21, 6.81], [1.5, 0.44, 7.27], [3.01, 1.18, 7.53], [1.5, 4.58, 7.49], [3.01, 6.18, 8.17], [3.01, 3.13, 8.92], [1.5, 4.82, 9.33], [3.01, 0.98, 9.47], [1.5, 1.8, 10.13], [3.01, 5.08, 10.18], [1.51, 6.81, 10.65], [1.5, 3.75, 11.43], [3.01, 5.48, 11.89], [1.5, 1.61, 11.96], [0.0, 2.42, 12.65], [1.5, 5.74, 12.72], [3.01, 0.27, 13.19], [0.0, 4.4, 13.96], [1.5, 6.14, 14.42], [3.01, 2.24, 14.49], [1.5, 3.04, 15.15], [0.0, 6.41, 15.28], [1.49, 0.91, 15.71], [1.5, 5.06, 16.44], [3.01, 6.66, 17.14], [1.51, 2.85, 17.07], [6.02, 3.6, 17.33], [1.5, 7.02, 17.79], [3.01, 1.48, 18.07], [4.51, 2.58, 6.55], [6.02, 4.21, 6.81], [4.51, 0.44, 7.27], [6.02, 1.18, 7.53], [4.51, 4.58, 7.49], [0.0, 6.18, 8.17], [6.02, 3.13, 8.92], [4.51, 4.82, 9.33], [6.02, 0.98, 9.47], [4.51, 1.8, 10.13], [6.02, 5.08, 10.18], [4.51, 6.81, 10.65], [4.51, 3.75, 11.43], [6.02, 5.48, 11.89], [4.51, 1.61, 11.96], [3.01, 2.42, 12.65], [4.51, 5.74, 12.72], [6.02, 0.27, 13.19], [3.01, 4.4, 13.97], [4.51, 6.14, 14.43], [6.02, 2.24, 14.48], [4.52, 3.05, 15.15], [3.01, 6.42, 15.28], [4.53, 0.91, 15.71], [4.52, 5.06, 16.44], [6.02, 6.66, 17.11], [4.51, 2.85, 17.07], [3.01, 3.62, 17.38], [4.53, 7.03, 17.79], [6.03, 1.45, 18.21], [4.88, 1.55, 29.57], [3.89, 6.92, 28.05], [5.91, 6.94, 26.52], [4.92, 1.57, 23.54], [3.97, 6.9, 22.05], [5.97, 7.01, 20.44], [4.88, 5.14, 29.57], [3.89, 3.33, 28.05], [5.91, 3.35, 26.52], [5.01, 5.14, 23.47], [3.98, 3.4, 22.0], [5.98, 3.29, 20.34], [1.87, 3.34, 29.57], [0.88, 1.54, 28.05], [2.9, 1.55, 26.52], [1.94, 3.38, 23.49], [0.9, 1.57, 22.05], [2.97, 1.56, 20.55], [1.87, 6.94, 29.57], [0.88, 5.13, 28.05], [2.9, 5.14, 26.52], [1.92, 6.92, 23.5], [1.04, 5.14, 21.9], [3.03, 5.15, 20.41]], "largest_force_eV_per_A": 0.058}, "notes_on_the_results": {"warnings": ["TiSe₂ has few states at its Fermi level, which its faces, strain or doping can therefore move, and it's calculated without spin–orbit coupling."]}, "run_times": ["structure search with the learned potential PET-MAD and D3 (84 atoms): 118 s on 16 vCPUs (AMD EPYC).", "r²SCAN+rVV10 relaxation of a slab in our DFT code, 3 runs (24 to 84 atoms): 66 to 220 s each on 16 vCPUs (AMD EPYC, Intel Xeon).", "r²SCAN+rVV10 single point of a slab in our DFT code, 3 runs (24 to 84 atoms): 58 to 261 s each on 16 vCPUs (AMD EPYC)."]}